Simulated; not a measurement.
{"formula": "Ba3CeRu2O9", "space_group": "P6_3/mmc", "property": "relaxed structure and formation energy", "method": {"name": "r²SCAN", "program": "dft", "known_error": "On oxides and halides in our tests, it missed measured formation enthalpies by 0.07 eV per atom and volumes by 1% on average. Its competing phases and elements may have used any of our builds. Put on one zero, their energies agreed within 0.13 meV per atom in nine of ten, but about one magnetic run in fifty ended in another state."}, "notes": ["A learned potential took the relaxation's first steps, and DFT finished it. No distortion of lower symmetry was looked for, except any that an order of spins or orbitals brings, so the crystal may be unstable against one.", "The hull is built from a list of measured and predicted phases of these elements, in the same method. Most of those were relaxed by a learned potential and then loosely by DFT, which in a few left the potential's cell as it was.", "In our tests the cohesive energies of 22 transition metals missed by 0.4 eV per atom on average, and a compound carries its elements' errors in proportion.", "A label such as Ba1 counts that element's sites, in the structure's order.", "The formation energy is relative to bcc Ba, fcc Ce, hcp Ru and O₂ molecules.", "Our list of phases has no other structure of this formula, so none was compared.", "Its gap is called direct or indirect in the zone of the magnetic cell, which is twice as large as the crystal's primitive cell and folds its bands.", "The calculation leaves out spin–orbit coupling, which is strong on Ru, and can change or remove the moments, and with them the order and any gap.", "r²SCAN can choose the wrong magnetic order, or give one to a crystal that really has none."], "caution": "Some of these results are doubtful; see the notes after them.", "values": {"formation_energy_eV_per_atom": -2.52, "energy_above_hull_meV_per_atom": 0, "cohesive_energy_eV_per_atom": 5.74, "band_gap_eV": 0.21, "gap_is_direct": false, "least_direct_gap_eV": 0.23, "density_g_per_cm3": 6.74, "volume_Å3_per_atom": 14.76, "magnetic_order": "antiferromagnetic", "kind_of_order_is_decided_in_this_method": false, "net_moment_μB_per_formula_unit": 0.0, "dimensions_of_bonding": 3, "is_polar": false, "nearest_neighbours_Å": {"Ru–O": 1.97, "Ce–O": 2.22, "Ba–O": 2.84}, "neighbours": {"Ba1": "12 O (6 at 2.96 and 6 at 2.97 Å) [BaO₁₂ anticuboctahedron]", "Ba2": "12 O (3 at 2.84, 6 at 2.96 and 3 at 3.20 Å) [BaO₁₂ cuboctahedron]", "Ce": "6 O at 2.22 Å [CeO₆ octahedron]", "Ru": "6 O (3 at 1.97 and 3 at 2.03 Å) and 1 Ru at 2.47 Å [RuO₆ octahedron]", "O1": "2 Ru at 2.03 Å (75° apart) and 4 Ba (2 at 2.84 and 2 at 2.96 Å)", "O2": "1 Ru at 1.97 Å, 1 Ce at 2.22 Å and 4 Ba (2 at 2.96, 1 at 2.97 and 1 at 3.20 Å)"}, "shortest_distances_of_other_pairs_Å": {"Ba–Ru": 3.54, "Ba–Ce": 3.66}, "lowest_mixture_of_other_formulas": [{"formula": "Ba4CeRu3O12", "space_group": "R-3m", "share_of_atoms": 0.667, "formation_energy_eV_per_atom": -2.404, "structure_is_by_analogy": true}, {"formula": "Ba2CeRuO6", "space_group": "Fm-3m", "share_of_atoms": 0.333, "formation_energy_eV_per_atom": -2.752, "structure_is_by_analogy": true}], "energy_above_that_mixture_meV_per_atom": 0}, "measured": ["Measured at an unlisted temperature: a = 5.889 Å and c = 14.648 Å (Doi et al., Journal of Materials Chemistry 11, 3135, 2001; COD 7221279). The relaxed volume is 0.7% larger. In the measured cell, the relaxed fractional coordinates put every atom within 0.04 Å of its measured place.", "Measurements find no magnetic order, at a low temperature, by magnetic susceptibility and neutron diffraction, on a polycrystal (with the Ru dimers in a nonmagnetic singlet state; Chen et al., Journal of the American Chemical Society, 2019).", "Measured: volume 14.53 Å³/atom (diffraction).", "Measured: volume 14.67 Å³/atom (diffraction)."], "structure": {"cell": {"a": 5.907, "c": 14.654}, "sites": [["Ba", "2b", 0, 0, 0.25], ["Ba", "4f", "1/3", "2/3", 0.1002], ["Ce", "2a", 0, 0, 0], ["Ru", "4f", "1/3", "2/3", 0.6658], ["O", "6h", 0.5096, 0.0192, 0.25], ["O", "12k", 0.1756, 0.3512, 0.5886]], "relaxed_in": "r²SCAN", "before_relaxation": {"source": "a measured one from the Crystallography Open Database", "space_group": "P6_3/mmc", "cell": {"a": 5.889, "c": 14.648}, "sites": [["Ba", "2b", 0, 0, 0.25], ["Ba", "4f", "1/3", "2/3", 0.0975], ["Ce", "2a", 0, 0, 0], ["Ru", "4f", "1/3", "2/3", 0.6653], ["O", "6h", 0.5099, 0.0198, 0.25], ["O", "12k", 0.1765, 0.353, 0.5878]]}}, "notes_on_the_results": {"notes": ["Through its 12 O, Ba1 shares faces with 6 Ba, 2 Ce and 6 Ru, and corners with 12 Ba. Through its 12 O, Ba2 shares faces with 7 Ba, 3 Ce and 4 Ru, and corners with 9 Ba and 3 Ru. Through its 6 O, Ce shares faces with 8 Ba, and corners with 6 Ru. Through its 6 O, Ru shares faces with 7 Ba and 1 Ru, and corners with 3 Ba and 3 Ce.", "The relaxed crystal is itself among the listed phases, one from the Materials Project, and the Materials Project or the COD lists a sample in its space group.", "The magnetic order is undecided, since the lowest states are too close to rank with confidence.", "A distortion to a lower symmetry shifts atoms by up to 0.05 Å, which is averaged out in the structure that is given. Before that averaging, half of Ru has 6 O at 1.97 to 2.06 Å and half has 6 O at 1.94 to 2.04 Å.", "Without a U, the gap in r²SCAN of a compound with moments on an open d shell can be several times too narrow."]}, "run_times": {"relaxation_and_ground_state": ["The learned potential PET-MAD, first guess at the structure, which DFT may not use (30 atoms): 11 s on 4 vCPUs (Intel Xeon).", "r²SCAN single point, 3 runs (30 atoms): from 49 s (108 k-points, light settings) to 82 s (32 k-points, spin-polarised) on 4 vCPUs (AMD EPYC), summing to 3.4 min.", "r²SCAN single point, 19 runs (spin-polarised): from 33 s (30 atoms, 108 k-points, light settings) to 9.4 min (60 atoms, 54 k-points, light settings) on 16 vCPUs, summing to 47 min.", "r²SCAN relaxation, 6 runs (spin-polarised): from 2.4 min (30 atoms, 147 k-points, 6 steps) to 22 min (60 atoms, 48 k-points, 10 steps) on 16 vCPUs (AMD EPYC), summing to 74 min.", "r²SCAN single point (30 atoms, 32 k-points, spin-polarised): 32 s on 4 vCPUs (AMD EPYC).", "r²SCAN single point (30 atoms, 324 k-points, spin-polarised): 51 s on 16 vCPUs (AMD EPYC).", "r²SCAN relaxation (30 atoms, 147 k-points, spin-polarised, 7 steps): 39 s on 16 vCPUs (AMD EPYC).", "r²SCAN single point with band energies, 3 runs (60 atoms, 48 k-points, spin-polarised): from 4.9 min (bands at 20 k-points) to 13 min (bands at 83 k-points) on 16 vCPUs (AMD EPYC), summing to 26 min.", "Together these used 40 vCPU-hours."]}}